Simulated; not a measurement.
{"formula": "C16H8N4O4", "space_group": "P-1", "property": "relaxed structure and formation energy", "method": {"name": "r²SCAN+rVV10", "program": "dft", "known_error": "On molecular and organic crystals with hydrogen in our tests, none with a Hubbard U, it put 14 formation energies 0.1 eV per atom below their measured enthalpies, and made volumes 5% too small, on average. Its competing phases and elements may have used any of our builds. Put on one zero, their energies agreed within 0.13 meV per atom in nine of ten, but about one magnetic run in fifty ended in another state."}, "notes": ["The hull is built from a list of measured and predicted phases of these elements, in the same method. Most of those were relaxed by a learned potential and then loosely by DFT, which in a few left the potential's cell as it was.", "The formation energy leaves out zero-point energy, which matters with so much hydrogen, and in our tests those of compounds rich in N–H bonds lay 0.06 to 0.19 eV per atom below their measured enthalpies.", "The cohesive energy is relative to free atoms, and not to free molecules.", "An organic compound can lie far above the hull and still keep, since its bonds change only over high barriers.", "The groups are judged by their atoms' distances, and leave out bonds to metals.", "A label such as C1 counts that element's sites, in the structure's order.", "The formation energy is relative to graphite, H₂ molecules, O₂ molecules and N₂ molecules.", "Our list of phases has no other structure of this formula, so none was compared.", "In a crystal of molecules, the gap in r²SCAN+rVV10 was typically 35 to 45% narrower than by G₀W₀ in our tests."], "structure": {"cell": {"a": 7.084, "b": 9.534, "c": 10.722, "alpha": 63.5, "beta": 70.54, "gamma": 77.58}, "sites": [["C", "2i", 0.1593, 0.0242, 0.2474], ["C", "2i", 0.1655, 0.1186, 0.1017], ["C", "2i", 0.1769, 0.0925, 0.3319], ["C", "2i", 0.1979, 0.2544, 0.2699], ["C", "2i", 0.2057, 0.3377, 0.1222], ["C", "2i", 0.2185, 0.3354, 0.3502], ["C", "2i", 0.2334, 0.3296, 0.561], ["C", "2i", 0.2414, 0.2262, 0.7144], ["C", "2i", 0.2404, 0.5026, 0.0526], ["C", "2i", 0.2482, 0.4974, 0.2815], ["C", "2i", 0.253, 0.4933, 0.4944], ["C", "2i", 0.2627, 0.5784, 0.5819], ["C", "2i", 0.2648, 0.5822, 0.1283], ["C", "2i", 0.2966, 0.7316, 0.8361], ["C", "2i", 0.309, 0.7397, 0.0523], ["C", "2i", 0.3251, 0.8148, 0.9056], ["H", "2i", 0.1405, 0.8998, 0.2918], ["H", "2i", 0.1483, 0.0695, 0.0326], ["H", "2i", 0.177, 0.0237, 0.444], ["H", "2i", 0.237, 0.5262, 0.8479], ["H", "2i", 0.3053, 0.78, 0.7216], ["H", "2i", 0.333, 0.7994, 0.1105], ["H", "2i", 0.3608, 0.936, 0.845], ["H", "2i", 0.5317, 0.2338, 0.64], ["O", "2i", 0.0931, 0.1685, 0.8082], ["O", "2i", 0.2066, 0.5016, 0.7163], ["O", "2i", 0.3237, 0.714, 0.5165], ["O", "2i", 0.4226, 0.1888, 0.7348], ["N", "2i", 0.1901, 0.2712, 0.0396], ["N", "2i", 0.2137, 0.2527, 0.4903], ["N", "2i", 0.2573, 0.5809, 0.9092], ["N", "2i", 0.2628, 0.5746, 0.3556]], "relaxed_in": "r²SCAN+rVV10", "before_relaxation": {"source": "a measured one from the Crystallography Open Database", "space_group": "P-1", "cell": {"a": 7.302, "b": 9.662, "c": 10.726, "alpha": 63.56, "beta": 71.39, "gamma": 78.28}, "sites": [["C", "2i", 0.1542, 0.0338, 0.2465], ["C", "2i", 0.1634, 0.1272, 0.1008], ["C", "2i", 0.1736, 0.1015, 0.329], ["C", "2i", 0.1991, 0.2599, 0.2668], ["C", "2i", 0.2072, 0.3425, 0.1197], ["C", "2i", 0.2188, 0.3415, 0.3468], ["C", "2i", 0.2311, 0.3346, 0.5589], ["C", "2i", 0.2401, 0.2289, 0.7114], ["C", "2i", 0.2429, 0.5055, 0.0498], ["C", "2i", 0.2509, 0.4991, 0.2793], ["C", "2i", 0.2532, 0.4941, 0.4929], ["C", "2i", 0.2661, 0.5776, 0.5807], ["C", "2i", 0.2666, 0.5835, 0.1252], ["C", "2i", 0.2989, 0.7294, 0.8347], ["C", "2i", 0.31, 0.7382, 0.0491], ["C", "2i", 0.3267, 0.8119, 0.9035], ["H", "2i", 0.1353, 0.9288, 0.2859], ["H", "2i", 0.1501, 0.0806, 0.045], ["H", "2i", 0.1699, 0.0426, 0.4258], ["H", "2i", 0.25, 0.535, 0.862], ["H", "2i", 0.308, 0.7783, 0.7363], ["H", "2i", 0.3278, 0.792, 0.0973], ["H", "2i", 0.356, 0.915, 0.8523], ["H", "2i", 0.499, 0.2258, 0.6619], ["O", "2i", 0.0997, 0.1715, 0.8034], ["O", "2i", 0.2071, 0.5009, 0.716], ["O", "2i", 0.3319, 0.7077, 0.5168], ["O", "2i", 0.4155, 0.1893, 0.7377], ["N", "2i", 0.1896, 0.2763, 0.0374], ["N", "2i", 0.2113, 0.258, 0.4884], ["N", "2i", 0.2597, 0.5825, 0.9057], ["N", "2i", 0.2651, 0.5766, 0.3532]]}}, "values": {"formation_energy_eV_per_atom": -0.209, "energy_above_hull_meV_per_atom": 221, "cohesive_energy_eV_per_atom": 5.6, "band_gap_eV": 2.45, "gap_is_direct": false, "least_direct_gap_eV": 2.53, "density_g_per_cm3": 1.75, "volume_Å3_per_atom": 9.52, "magnetic_order": "none", "covalent_groups_of_non_metals_per_formula_unit": {"C16H8N4O4": 1}, "dimensions_of_bonding": 0, "is_polar": false, "nearest_neighbours_Å": {"H–O": 1.02, "H–N": 1.06, "C–H": 1.08, "C–O": 1.21, "C–N": 1.32, "C–C": 1.38}, "neighbours": {"C1, C3, C15 and C16": "1 H at 1.08 Å and 2 C at 1.38 to 1.40 Å (C–C–C 119 to 120°)", "C2 and C14": "1 H at 1.09 Å, 1 N at 1.33 Å and 1 C at 1.39 to 1.40 Å (N–C–C 121 to 123°)", "C4 and C13": "3 C at 1.40 to 1.45 Å", "C5, C6, C7, C9, C10 and C11": "1 N at 1.32 to 1.35 Å and 2 C at 1.40 to 1.51 Å", "C8 and C12": "2 O at 1.21 to 1.32 Å (123 to 127° apart) and 1 C at 1.51 Å", "H1, H2, H3, H5, H6 and H7": "1 C at 1.08 to 1.09 Å", "H4": "1 N at 1.06 Å, facing 1 O at 1.62 Å (N–H···O 161°)", "H8": "1 O at 1.02 Å, facing 1 O at 1.56 Å (O–H···O 168°)", "O1, O2 and O3": "1 C at 1.21 to 1.26 Å", "O4": "1 H at 1.02 Å and 1 C at 1.32 Å", "N1, N2 and N4": "2 C at 1.32 to 1.34 Å (117 to 118° apart)", "N3": "1 H at 1.06 Å and 2 C at 1.33 and 1.35 Å (C–N–C 123°)"}, "lowest_mixture_of_other_formulas": [{"formula": "C", "share_of_atoms": 0.453}, {"formula": "NH4HCO3", "space_group": "Pccn", "share_of_atoms": 0.312, "formation_energy_eV_per_atom": -0.965, "structure_is_from": "the Materials Project"}, {"formula": "NH4CH2O2N", "space_group": "Ibam", "share_of_atoms": 0.172, "formation_energy_eV_per_atom": -0.731, "structure_is_from": "the Materials Project"}, {"formula": "N2", "space_group": "P4_2/mnm", "share_of_atoms": 0.062, "formation_energy_eV_per_atom": -0.047, "structure_is_from": "the Materials Project"}], "energy_above_that_mixture_meV_per_atom": 221}, "measured": ["Measured at an unlisted temperature: a = 7.302 Å, b = 9.662 Å, c = 10.726 Å, α = 63.56°, β = 71.39° and γ = 78.28° (Zhang et al., Acta Crystallographica E, 2010; COD 2225537). The relaxed volume is 4.9% smaller. In the measured cell, the relaxed fractional coordinates put every atom but H within 0.09 Å of its measured place, and every H within 0.28 Å. A measured place of H is often rough, above all where it was found with X-rays, which hardly see H and put it too near the atom that it is bonded to."], "notes_on_the_results": {"notes": ["DFT reaches this structure both by itself and after a learned potential has taken the relaxation's first steps. No distortion of lower symmetry was looked for, except any that an order of spins or orbitals brings, so the crystal may be unstable against one.", "The strongest bonds, judged by their lengths, form separate C₁₆H₈O₄N₄ groups, and the shortest contact between those is H–O at 1.56 Å. Between atoms other than H it is O–O at 2.57 Å.", "No moments survive from a start with parallel spins.", "The band gap is indirect, from the zone-boundary point k = (0.5, 0, 0) to the zone-boundary point k = (0, 0.5, 0.5). The least direct gap lies at a point near k = (0.07, 0.53, 0.47). Here k is in the reciprocal axes of the conventional cell."]}, "run_times": {"relaxation_and_ground_state": ["The learned potential PET-MAD, first guess at the structure, which DFT may not use (64 atoms): 55 s on 4 vCPUs (AMD EPYC).", "r²SCAN+rVV10 single point, 2 runs (64 atoms, spin-polarised): 25 s (18 k-points) and 41 s (24 k-points) on 16 vCPUs (Intel Xeon).", "r²SCAN+rVV10 relaxation, 4 runs (64 atoms): from 26 s (24 k-points, 2 steps) to 59 s (18 k-points, 15 steps) on 16 vCPUs (Intel Xeon), summing to 2.8 min.", "r²SCAN+rVV10 single point with band energies, 3 runs (64 atoms, 24 k-points): from 30 s (bands at 45 k-points) to 47 s (bands at 76 k-points) on 16 vCPUs (Intel Xeon), summing to 1.8 min.", "Together these used 94 vCPU-minutes."]}}